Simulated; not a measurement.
{"step": "HfNBr* → HfN* + Br*", "face": "HfN(100)", "about": "Part of a network of reactions for the thermal atomic layer deposition of HfN on itself. The slab was cut from the crystal at rev-vdW-DF2's lattice (a = 4.529 Å), and is 6.9 Å thick, with its lowest 50% of atoms held and Hf and N outermost. In rev-vdW-DF2 it had the lowest surface energy of 6 endings with the film's own formula, of 6 low-index faces that aren't polar, each in its smallest cell. In rev-vdW-DF2's tests of this slab with Cl, CO and an adatom, a finer k-mesh than the energies' moved an energy of adsorption by up to 0.02 eV (1.1%), a wider cell (where the site was the same) by 0.01 eV (0.6%), and more held layers by 0.07 eV (3.0%), where the percentages are of those energies' mean size. Its low work function can bring the program's warning of density in the vacuum, but 7.5 Å more vacuum moved the energies of NH₃, NH₂ and Br by at most 0.001 eV (0.1% of their binding). Vibrations are taken on a rigid slab, so by the reduced mass the stretch of a bond to one of its N, other than H's, can be a quarter or more too low.", "method": "Plane-wave PAW DFT in our DFT code. rev-vdW-DF2 made the structures and vibrations, from starts that learned potentials proposed, and r²SCAN+rVV10, optB88-vdW and RPBE are single points on those structures. optB88-vdW is close kin to rev-vdW-DF2, so their agreement shows little, and RPBE has no dispersion, so it binds large fragments too weakly. A star marks what is adsorbed. Each fragment is alone in its cell on a clean face, where a film that grows is crowded and rough. Energies are electronic, with no zero-point energy unless they say so. The slab is Hf40N40, with its lowest 40 atoms held, in a cell of 1.03 nm² by 22.5 Å, with a dipole correction. Its k-mesh is 2×2 shifted for structures and 3×3 for energies, which are extrapolated from a Gaussian smearing of 0.2 eV. Each energy had a search for lower electronic states. rev-vdW-DF2's also tested for a magnet, and the other methods have spin only where it found one. Wavenumbers are with the slab held still, so by the reduced mass the stretch of a bond to one of its atoms is too low, by up to about half where that atom is much the lighter. Reactants and products are each at their lowest found, and apart, from runs that aren't among those timed here. Atoms count as bonded within 1.22 times the sum of their covalent radii plus 0.1 Å, and hollows of different stacking aren't told apart.", "search": "The learned potential PET-MAD began 18 scans and 40 guesses with the bonds half made, and refined the lowest, which it also tried at 24 other places. Another learned potential climbed from 32 copies of the lowest tops. DFT tried 3 of the lowest paths, and a lower one may exist. Moves between sites and conformers are taken to be faster than the step. One calculator jumped between all these structures, which is the likely cause of any warning on its trajectory's energy.", "known_errors": ["Against 15 barriers of small molecules on Ru, Rh, Ir and NiAl, derived from measurements (three are those of functionals that match molecular beams, one of them RPBE), the mean absolute error was 0.41 eV (46% of the mean size) in rev-vdW-DF2, 0.50 (55%) in r²SCAN+rVV10, 0.35 (39%) in optB88-vdW and 0.16 (18%) in RPBE. On average rev-vdW-DF2 put the 7 from the gas 0.56 eV (77%) too low, the 5 splittings on the surface 0.29 eV (31%) too low and the 3 recombinations 0.28 eV (22%) too high. In rev-vdW-DF2, 29 differences between them of over 0.2 eV (0.87 on average) were 58% off, and 86% had the right sign. So rev-vdW-DF2 missed our pass mark (0.2 eV and 25%, with differences under 50% off and 85% right in sign). RPBE met it. Trends between faces are barely tested. No measured case had a halogen, a precursor or a large ligand, or was on Mo or a silicide.", "In all 26 whole reactions that were checked against tabulated enthalpies (of metal halides, carbonyls and RuO₄), all four methods put the way from the gaseous precursor to the film too far uphill, by a mean 1.6 to 1.9 eV a molecule (47% to 57% of the mean size). Their spread doesn't show this error, and how it's shared among the steps is unknown.", "A random 162 steps were searched again on PET-MAD alone, about three times as hard and from another seed. In rev-vdW-DF2 its top was over 0.1 eV lower (about 14% of a typical barrier) in 24, and that much higher in 11. Only 10 of the lower ones were converged saddles that lead to the products, and those were at most 0.5 eV lower.", "As a test of the program alone, VASP made r²SCAN+rVV10 single points on the same structures for 1099 steps of smaller fragments without spin. Its barriers differed from our DFT code's by a mean 0.004 eV (0.6% of their mean size), and by at most 0.03."], "outcome": "The top is a saddle that was converged on DFT's forces, with a negative curvature along its mode. DFT relaxations from its two sides gave the structures before and after it. Those could stop at 0.05 eV/Å, so either may be a shelf and no true minimum.", "top_above_the_reactants_eV": {"rev-vdW-DF2": 0.52, "r²SCAN+rVV10": 0.6, "optB88-vdW": 0.51, "RPBE": 0.52, "range": "0.09 eV, 17% of their mean size (0.09 eV without RPBE)"}, "reaction_energy_eV": {"rev-vdW-DF2": 0.37, "r²SCAN+rVV10": 0.4, "optB88-vdW": 0.34, "RPBE": 0.25, "range": "0.15 eV, 44% of their mean size (0.06 eV without RPBE)", "signs": "agree"}, "rates": {"about": "By transition-state theory, at kT/h over the highest in free energy of the top and the two sides, with no tunnelling, diffusion or count of equivalent paths. Where two fragments meet, a constant is per site, and is to be multiplied by both coverages. The adsorbate's atoms vibrate harmonically on a rigid slab, with imaginary modes and those under 50 cm⁻¹ raised to that, which understates the entropy of what is loosely bound.", "°C": [200, 300, 400], "forward": {"rev-vdW-DF2_zero_point_change_to_the_top_eV": -0.01, "rev-vdW-DF2_prefactor_over_the_top_at_300_°C_per_s": "2.3e+12", "log10_rate_constant_per_s": {"rev-vdW-DF2": [6.8, 7.8, 8.5], "r²SCAN+rVV10": [6.0, 7.1, 7.9], "optB88-vdW": [7.0, 7.9, 8.6], "RPBE": [6.9, 7.8, 8.5], "range": [1.0, 0.8, 0.7], "range_without_RPBE": [1.0, 0.8, 0.7]}}, "backward": {"rev-vdW-DF2_zero_point_change_to_the_top_eV": 0.0, "rev-vdW-DF2_prefactor_over_the_top_at_300_°C_per_s": "1.2e+12", "log10_rate_constant_per_s": {"rev-vdW-DF2": [10.4, 10.7, 10.9], "r²SCAN+rVV10": [10.0, 10.3, 10.6], "optB88-vdW": [10.4, 10.7, 10.9], "RPBE": [9.2, 9.7, 10.1], "range": [1.2, 1.0, 0.8], "range_without_RPBE": [0.4, 0.4, 0.3]}}}, "in_rev-vdW-DF2": {"apart": {"HfNBr*": "Hf to 4 Hf and 1 N; Br to 1 Hf; N to 1 Hf", "HfN*": "Hf to 4 Hf and 1 N; N to 1 Hf", "Br*": "Br to 1 Hf"}, "along_the_path": {"before": {"eV_against_the_top_on_the_structures_mesh": -0.5, "parting_Hf1–Br2_Å": 2.74, "bonded": "Hf to 4 Hf and 1 N; Br to 1 Hf; N to 1 Hf"}, "top": {"eV_against_the_top_on_the_structures_mesh": 0.0, "parting_Hf1–Br2_Å": 4.14, "bonded": "Hf to 4 Hf and 1 N; Br to 2 Hf; N to 1 Hf"}, "after": {"eV_against_the_top_on_the_structures_mesh": -0.06, "parting_Hf1–Br2_Å": 5.07, "bonded": "Hf to 4 Hf and 1 N; Br to 1 Hf; N to 1 Hf"}}, "at_the_top": {"bonds_to_the_slab_Å": {"Hf1–N(s)": [2.11], "Hf1–Hf(s)": [2.98, 3.14, 3.21, 3.24], "Br2–Hf(s)": [2.74, 3.33], "N3–Hf(s)": [2.0]}, "own_bonds_Å": {"Hf1–N3": 1.87}, "bader_charge_e": -1.06, "bader_charges_e": {"Hf1": 1.05, "Br2": -0.71, "N3": -1.4}, "work_function_eV": {"clean": 2.87, "with_it": 3.92}, "d_band_centre_of_the_bonded_atoms_when_clean_eV": 1.44, "largest_move_of_a_slab_atom_Å": 0.33, "wavenumbers_cm-1": "16i 60 64 100 140 156 173 599 760", "structure_Å": "Hf1 0.00 0.00 2.11; Br2 3.03 2.79 2.54; N3 -0.89 -1.64 2.14; Hf(s) 2.06 -0.97 -0.06; Hf(s) -1.08 -2.01 0.19; Hf(s) 1.05 2.16 -0.07; Hf(s) -2.09 1.14 -0.05; N(s) -0.02 0.07 0.00; Hf(s) 4.01 3.10 -0.01"}}, "run_times": ["a search for a fragment's poses with the learned potential PET-MAD (83 atoms): 297 s on 16 vCPUs (AMD EPYC).", "a search for a step's saddles with the learned potential PET-MAD (83 atoms): 442 s on 16 vCPUs (Intel Xeon).", "rev-vdW-DF2 search for a saddle and its ends in our DFT code, with the learned potential PET-MAD choosing the steps, 2 runs (83 atoms): 593 to 743 s each on 16 vCPUs (AMD EPYC, Intel Xeon).", "rev-vdW-DF2 relaxation of a slab in our DFT code (80 atoms): 41 s on 16 vCPUs (AMD EPYC).", "rev-vdW-DF2 single point on a slab in our DFT code, with a search for lower electronic states, 3 runs (80 to 83 atoms): 29 to 685 s each on 16 vCPUs (AMD EPYC, Intel Xeon).", "r²SCAN+rVV10 single point on a slab in our DFT code, with a search for lower electronic states, 2 runs (80 to 83 atoms): 399 to 437 s each on 16 vCPUs (Intel Xeon).", "optB88-vdW single point on a slab in our DFT code, with a search for lower electronic states, 2 runs (80 to 83 atoms): 81 to 164 s each on 16 vCPUs (AMD EPYC, Intel Xeon).", "RPBE single point on a slab in our DFT code, with a search for lower electronic states, 2 runs (80 to 83 atoms): 51 to 282 s each on 16 vCPUs (AMD EPYC, Intel Xeon).", "searches for saddles and their ends with a learned potential, and not DFT (83 atoms): 11 s on one shared H100.", "rev-vdW-DF2 force constants of an adsorbate by finite differences in our DFT code (83 atoms): 362 s on 16 vCPUs (AMD EPYC)."]}